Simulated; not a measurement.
{"formula": "Ca2CuF6", "space_group": "P4_2/mnm", "property": "electric field gradients and quadrupole couplings", "method": {"name": "r²SCAN+U (U = 3 eV on Cu)", "program": "dft", "known_error": "In our tests on 74 crystals, none a known magnet or with a U, 83 quadrupole couplings lay typically 10% from the measured ones, but small ones can be far off, and in four salts with nearly degenerate d orbitals Fe's Mössbauer splittings were mostly 1.6 to 3 times too large."}, "notes": ["The gradients are for atoms at rest. Vzz is the tensor's principal value of largest size. A coupling is the size of eQVzz/h, for the isotope's tabulated quadrupole moment Q (Stone, IAEA, INDC(NDS)-0833, 2021). A site's number counts its element's sites in the structure's order.", "The gradients are those of the magnetic state, whose order, uneven filling of the orbitals or slight distortion can give a site a gradient or an asymmetry that the structure's symmetry forbids. Where it makes a site's atoms differ, the largest is given. An NQR line leaves out the hyperfine field of that order, which would split it.", "The remaining notes are on the crystal's structure and ground state.", "In our tests on five chlorides and bromides, the gap in r²SCAN with a U was up to 1.5 eV too narrow. We have tested no fluoride, whose gap may be several eV too narrow.", "r²SCAN+U can choose the wrong magnetic order, or give one to a crystal that really has none."], "caution": "The crystal's structure or ground state is in some doubt; see the notes after the results.", "values": {"sites": {"Ca": {"Vzz_1e21_V_per_m2": 2.86, "asymmetry": 0.8, "isotope": "43Ca", "quadrupole_coupling_size_MHz": 2.82, "highest_NQR_line_MHz": 0.564}, "Cu": {"Vzz_1e21_V_per_m2": 30.6, "asymmetry": 0.23, "Vzz_axis": "at right angles to c (towards a neighbouring F)", "isotope": "63Cu", "quadrupole_coupling_size_MHz": 163, "highest_NQR_line_MHz": 82.1}, "F1": {"Vzz_1e21_V_per_m2": 9.01, "asymmetry": 0.35}, "F2": {"Vzz_1e21_V_per_m2": 4.24, "asymmetry": 0.47}}}, "structure": {"cell": {"a": 4.96, "c": 10.343}, "sites": [["Ca", "4e", 0, 0, 0.334], ["Cu", "2a", 0, 0, 0], ["F", "4f", 0.2761, 0.2761, 0], ["F", "8j", 0.3128, 0.3128, 0.3424]], "relaxed_in": "r²SCAN+U (U = 3 eV on Cu)", "starting_structure": "a calculated one from the Alexandria database"}, "ground_state": {"method": "r²SCAN+U", "program": "dft", "energy_above_hull_meV_per_atom": 95, "magnetic_order": "ferromagnetic", "kind_of_order_is_decided_in_this_method": false}, "notes_on_the_results": {"notes": ["By Löwdin's projections, Cu's d orbitals hold 9.12 electrons, and dxy + dx²−y² − (dxz + dyz)/2 − dz² is +0.82, with z along the axis of Vzz. These counts move charge from anions to cations, so they compare only between sites with like neighbours, and to about 0.03 electron. A positive imbalance makes Vzz more positive, but uneven p orbitals, which aren't counted, often outweigh it.", "The remaining notes are on the crystal's structure and ground state.", "Another structure of this formula, one built by analogy with a form of Sr₂CuF₆, in space group Cmce, lies 91 meV per atom below the crystal.", "The magnetic order is undecided, since the lowest states are too close to rank with confidence.", "The gap depends on the order: in r²SCAN+U and on the same k-points, another state, with opposed spins and no net moment, has a gap that is 0.11 eV wider.", "The electrons with a U may settle in several states, and this is the lowest that a search found in this cell."]}, "run_times": {"this_property": ["r²SCAN+U single point with electric field gradients (18 atoms, 144 k-points, spin-polarised): 65 s on 4 vCPUs (AMD EPYC).", "r²SCAN+U single point (18 atoms, 144 k-points, spin-polarised): 67 s on 4 vCPUs (AMD EPYC).", "Together these used 8.8 vCPU-minutes."]}}